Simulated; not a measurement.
{"formula": "LaAlO3", "space_group": "R-3c", "property": "a dopant's or impurity's charge states, levels and formation energy", "of": {"defect": "Sc on La's site"}, "series": ["Guests on La's site in LaAlO3 (R-3c)", "Sc on La's site in different crystals"], "results": {"r²SCAN": {"method": {"name": "r²SCAN supercell at one k-point, searched from several starting structures in PBEsol, corrected for its size, and set against HSE06's band edges", "program": "VASP 6.6.1 for the supercells and the alignment of the band edges, and our DFT code for the host's permittivities, gap in HSE06 and competing phases, with our own scripts for the search, the relaxations and the size correction", "known_error": "As it's run here, against 16 measured levels of s and p elements on a site (12 in Si or Ge), this method was 0.09 eV off on average, or 7% of the gap (34% at worst), where guessing mid-gap is 31% off. That passed our mark. It gave no value for 2 more. The tests of the method as it's run here weren't blind: the calculation, and our rules for which values count, were refined after results on those cases had been seen, though nothing was fitted to them. Localised holes have come out as much as 0.8 eV too deep, which for Zn in Ga₂O₃ was 108% of the measured depth. Formation energies were checked only for 8 interstitial 3d metals in Si, and were 0.43 eV (16%) from measured ones on average, and mostly too low.", "formation_energies": "They are VASP's, all lowered by 0.10 eV, which is our DFT code's difference from it on single points at a charge of 0, each with its own elements. That is because VASP's PAW files here are lighter."}, "values": {"host_band_gap_in_HSE06_eV": 5.32, "stable_charges": [2, 1, 0, -1], "transition_levels": [{"charges": "+2/+1", "rests_on": "the carrier's orbital in the distorted cell without it, which avoids self-interaction", "above_valence_band_eV": 0.38, "below_conduction_band_eV": 4.94}, {"charges": "+1/0", "rests_on": "the carrier's orbital in the distorted cell without it, which avoids self-interaction", "above_valence_band_eV": 0.55, "kind": "hole localised at the defect"}, {"charges": "0/-1", "above_valence_band_eV": 4.86, "below_conduction_band_eV": 0.46}], "formation_energy_with_fermi_level_at_valence_band_top_eV": {"+2": 0.7, "+1": 1.08, "0": 1.63, "-1": 6.49}, "formation_energy_with_fermi_level_in_mid_gap_eV": 1.63, "growth_for_these_energies": {"favours_the_defect": "most", "chemical_potentials_from_elements_at_0_K_eV": {"Sc": -8.01, "La": -8.14}, "in_equilibrium_with": ["solid Al₂O₃ from the Materials Project", "solid Sc₃AlO₆ from Alexandria"]}, "unpaired_electrons": {"+2": 0, "+1": 1, "0": 0, "-1": 1}, "capture_of_a_carrier": {"charge_before": 1, "captures": "electron", "relaxation_energy_eV": 1.0, "mean_phonon_energy_meV": 61, "huang_rhys_factor": 16.3, "classical_barrier_to_nonradiative_capture_eV": 3.56, "emission_peak_if_radiative_eV": 3.77, "emission_width_at_300_K_eV": 0.64}, "further_charges_may_be_stable": true}, "bader_charges": {"method": "Bader's partition of r²SCAN's density in our DFT code, on VASP's structures and spins, in units of e. They are usually much smaller than formal charges.", "by_the_cell's_charge": {"+2": {"guest": 2.13, "atom_that_it_replaces": 2.15, "nearest_neighbours": [{"element": "O", "count": 7, "mean_charge": -1.46, "in_the_perfect_crystal": -1.58}]}, "0": {"guest": 2.12, "atom_that_it_replaces": 2.15, "nearest_neighbours": [{"element": "O", "count": 6, "mean_charge": -1.57, "in_the_perfect_crystal": -1.58}]}, "−1": {"guest": 1.72, "atom_that_it_replaces": 2.15, "nearest_neighbours": [{"element": "O", "count": 6, "mean_charge": -1.59, "in_the_perfect_crystal": -1.58}]}}}, "second_code": {"method": "Our DFT code repeated the stable states in r²SCAN as single points on VASP's structures and spins, with its own PAW files and its own energies of the elements. It then searched each for a lower electronic state, with the spin free and the atoms held. The structures, the band edges, any change in a larger supercell and any hydrogen-like estimate are taken from the first calculation, so those aren't checked. For a localised carrier only the closed shell at its structure was repeated, since its energy is taken from that.", "levels_above_valence_band": {"(+2/+1)": {"VASP_eV": 0.38, "dft_eV": 0.46, "difference_as_percent_of_the_gap": 1.6}, "(+1/0)": {"VASP_eV": 0.55, "dft_eV": 0.55, "difference_as_percent_of_the_gap": 0.0}, "(0/−1)": {"VASP_eV": 4.86, "dft_eV": 4.85, "difference_as_percent_of_the_gap": -0.3}}, "formation_energy_from_the_elements_in_mid_gap": {"VASP_eV": 1.85, "dft_eV": 1.76, "difference_as_percent": -5.3}, "search_by_charge": {"+2": "It found no state more than 0.05 eV lower.", "0": "It found no state more than 0.05 eV lower.", "−1": "It found no state more than 0.05 eV lower."}}, "g0w0": {"method": "Our DFT code ran G₀W₀ from r²SCAN, without spin–orbit coupling, on the host's own cell, with a k-mesh of 3×3×3, and on the defect's closed shells, with the supercell's 80 sites and one k-point. A closed shell's quasiparticle gives the level with the atoms held, and our own code corrects that for the cell's size, taking its charge as a point. VASP's energy of the relaxation that follows is added where an electron leaves, and subtracted where one arrives. A level that takes several electrons at once is the mean of its steps. These levels weren't converged in the cell's size or checked against measurements, and a d or f level can depend strongly on the functional from which G₀W₀ starts.", "host's_gap_eV": 5.89, "levels": {"(0/−1)": {"r²SCAN's_level_as_percent_of_HSE06's_gap": 91, "G₀W₀'s_level_above_its_valence_band_eV": 5.32, "as_percent_of_its_gap": 90, "steps": [{"from_charge": 0, "to_charge": -1, "G₀W₀'s_level_with_the_atoms_held_eV": 6.23, "r²SCAN's_relaxation_energy_eV": 0.91}]}}}}, "HSE06": {"method": {"name": "HSE06 supercell at one k-point, with the atoms relaxed from where r²SCAN left them after a search in PBEsol, and corrected for its size", "program": "Our DFT code, after the semilocal runs in VASP 6.6.1, with our own scripts for the search, the relaxations and the size correction", "known_error": "As it's run here, against 18 measured levels of s and p elements on a site (13 in Si or Ge), this method was 0.08 eV off on average, or 9% of the gap (36% at worst), and mostly too high, where guessing mid-gap is 32% off. That passed our mark. The tests of the method as it's run here weren't blind: the calculation, and our rules for which values count, were refined after results on those cases had been seen, though nothing was fitted to them. It usually binds a localised hole less deeply than the study in r²SCAN does."}, "values": {"host_band_gap_eV": 5.48, "stable_charges": [2, 0, -1], "transition_levels": [{"charges": "+2/0", "above_valence_band_eV": 0.56, "below_conduction_band_eV": 4.92}, {"charges": "0/-1", "above_valence_band_eV": 4.96, "below_conduction_band_eV": 0.52}], "further_charges_may_be_stable": true}}, "DD-RSH-CAM": {"method": {"name": "DD-RSH-CAM supercell at one k-point, with the atoms relaxed from where r²SCAN left them after a search in PBEsol, and corrected for its size", "program": "Our DFT code, after the semilocal runs in VASP 6.6.1, with our own scripts for the search, the relaxations and the size correction", "known_error": "As it's run here, against 16 measured levels of s and p elements on a site (13 in Si or Ge), this method was 0.10 eV off on average, or 10% of the gap (42% at worst), and mostly too high, where guessing mid-gap is 31% off. That passed our mark. It gave no value for 2 more. The tests of the method as it's run here weren't blind: the calculation, and our rules for which values count, were refined after results on those cases had been seen, though nothing was fitted to them. Localised holes have come out over 1 eV too deep, which for Li in MgO is over 150% of the measured depth."}, "values": {"host_band_gap_eV": 6.42, "stable_charges": [2, 0, -1], "transition_levels": [{"charges": "+2/0", "above_valence_band_eV": 1.33, "below_conduction_band_eV": 5.09}, {"charges": "0/-1", "above_valence_band_eV": 5.71, "below_conduction_band_eV": 0.71}], "further_charges_may_be_stable": true}}}, "formation_energy_from_the_elements_in_mid_gap": {"about": "The guest comes from its element at 0 K, and any atom that it replaces returns to its own, so no compound limits their chemical potentials. The Fermi level is in the middle of HSE06's gap, and each method has its own lowest charge there. The elements have r²SCAN's structures and magnetic orders in each method, but for weak moments and moves worth under 0.05 eV, and any change that r²SCAN found in a larger supercell is added in each. Unless it's noted otherwise, the r²SCAN and rev-vdW-DF2 values are VASP's, shifted by our DFT code's difference from it on single points in r²SCAN. The HSE06 value comes from the same code and supercells as its levels, with no dispersion forces. The rev-vdW-DF2 value comes from single points in VASP on r²SCAN's structures and spins, at each charge within 0.5 eV of the lowest in r²SCAN. HSE06's and rev-vdW-DF2's formation energies haven't been checked against measurements. HSE06's value rests on elemental La and Sc, and a hybrid is poorly suited to a metal with partly filled d bands.", "r²SCAN": {"program": "VASP, shifted towards our DFT code", "charge": 0, "energy_eV": 1.76}, "HSE06": {"program": "our DFT code", "charge": 0, "energy_eV": 1.55, "by_charge_with_fermi_level_at_valence_band_top_eV": {"+2": 0.42, "0": 1.55, "−1": 6.5}}, "rev-vdW-DF2": {"program": "VASP, shifted towards our DFT code", "charge": 0, "energy_eV": 1.67}, "agreement": {"on_the_sign": "they agree", "spread_eV": 0.21, "spread_as_percent_of_the_mean_size": 13}}, "explaining_quantities": {"about": "These are for the first supercell, and the charges that came out stable, except those whose energy is only an estimate. Each functional relaxes from the last one's structure, and stops once it's predicted to gain under 8 meV more (16 in r²SCAN, after its first step), so distances may be a few hundredths of an Å off its own minimum, or still the last one's. One k-point can split bonds that should be equal, by as much as 6% for a soft centre in a narrow gap, and so a splitting of that size doesn't show a real distortion. A guest's move off its site may be false too. Orbitals are Kohn–Sham ones at the supercell's one k-point, which misses the band edges, and count from that functional's own valence-band top with no correction for the cell's charge, so they aren't transition levels. The nearest atoms needn't all be bonded.", "host_band_edges_on_r²SCAN's_structure_with_the_mean_potentials_aligned": {"r²SCAN": {"valence_band_top_eV": 0.0, "conduction_band_bottom_eV": 4.39}, "HSE06": {"valence_band_top_eV": -0.78, "conduction_band_bottom_eV": 4.54}}, "host_static_permittivity_in_r²SCAN_principal_values": [26.1, 26.1, 29.2], "r²SCAN": {"moments_and_shares": "within VASP's atomic spheres", "nearest_atoms_of_the_replaced_atom_Å": {"O": [2.52, 2.52, 2.52, 2.68, 2.68, 2.68, 2.68, 2.68, 2.68, 2.84, 2.85, 2.85]}, "by_charge": {"+2": {"nearest_atoms_Å": {"O": [2.19, 2.23, 2.24, 2.24, 2.28, 2.34, 2.38, 2.9, 3.02], "Al": [2.89, 2.91, 3.09]}, "guest_off_its_site_Å": 0.54, "largest_move_of_a_host_atom_Å": 1.21, "the_cell's_moment_μB": 0, "highest_filled_orbital": {"eV": -0.13, "percent_on_the_guest": 0}, "lowest_empty_orbital": {"eV": 3.14, "percent_on_the_guest": 5}}, "+1": {"nearest_atoms_Å": {"O": [2.21, 2.24, 2.25, 2.26, 2.27, 2.33, 2.87, 3.01, 3.05, 3.06], "Al": [2.86, 3.07]}, "guest_off_its_site_Å": 0.47, "largest_move_of_a_host_atom_Å": 0.34, "percent_of_the_trapped_carrier_on_the_guest": 0}, "0": {"nearest_atoms_Å": {"O": [2.24, 2.24, 2.24, 2.3, 2.3, 2.3, 2.97, 2.97, 2.98], "Al": [2.87, 3.13, 3.13]}, "guest_off_its_site_Å": 0.46, "largest_move_of_a_host_atom_Å": 0.27, "the_cell's_moment_μB": 0, "highest_filled_orbital": {"eV": -0.07, "percent_on_the_guest": 0}, "lowest_empty_orbital": {"percent_on_the_guest": 81}}, "-1": {"nearest_atoms_Å": {"O": [2.28, 2.29, 2.32, 2.34, 2.34, 2.39, 2.99, 3.02], "Al": [2.91, 2.92, 3.09, 3.09]}, "guest_off_its_site_Å": 0.6, "largest_move_of_a_host_atom_Å": 0.3, "the_cell's_moment_μB": 1, "moment_on_the_guest_μB": 0.61, "highest_filled_orbital": {"eV": 3.97, "percent_on_the_guest": 71}, "lowest_empty_orbital": {"eV": 4.68, "percent_on_the_guest": 4}}}}, "HSE06": {"moments_and_shares": "Hirshfeld's and Voronoi's, in our DFT code", "nearest_atoms_of_the_replaced_atom_Å": {"O": [2.49, 2.49, 2.5, 2.68, 2.68, 2.69, 2.69, 2.69, 2.69, 2.86, 2.88, 2.88]}, "by_charge": {"+2": {"nearest_atoms_Å": {"O": [2.21, 2.21, 2.24, 2.28, 2.32, 2.41, 2.94, 3.02], "Al": [2.89, 2.89, 3.11]}, "guest_off_its_site_Å": 0.56, "largest_move_of_a_host_atom_Å": 1.23, "the_cell's_moment_μB": 0, "highest_filled_orbital": {"eV": -0.12, "percent_on_the_guest": 0}, "lowest_empty_orbital": {"eV": 5.12, "percent_on_the_guest": 8}}, "0": {"nearest_atoms_Å": {"O": [2.21, 2.22, 2.22, 2.26, 2.27, 2.27, 2.99, 3.0, 3.0], "Al": [2.85, 3.12, 3.12]}, "guest_off_its_site_Å": 0.5, "largest_move_of_a_host_atom_Å": 0.28, "the_cell's_moment_μB": 0, "highest_filled_orbital": {"eV": -0.06, "percent_on_the_guest": 0}, "lowest_empty_orbital": {"eV": 5.77, "percent_on_the_guest": 56}}, "-1": {"nearest_atoms_Å": {"O": [2.29, 2.29, 2.32, 2.32, 2.35, 2.36, 3.04, 3.04], "Al": [2.9, 2.9, 3.08, 3.09]}, "guest_off_its_site_Å": 0.62, "largest_move_of_a_host_atom_Å": 0.29, "the_cell's_moment_μB": 1, "moment_on_the_guest_μB": 0.68, "highest_filled_orbital": {"eV": 4.31, "percent_on_the_guest": 67}, "lowest_empty_orbital": {"eV": 5.74, "percent_on_the_guest": 2}}}}, "DD-RSH-CAM": {"moments_and_shares": "Hirshfeld's and Voronoi's, in our DFT code", "nearest_atoms_of_the_replaced_atom_Å": {"O": [2.5, 2.51, 2.51, 2.68, 2.68, 2.68, 2.69, 2.69, 2.69, 2.86, 2.86, 2.87]}, "by_charge": {"+2": {"nearest_atoms_Å": {"O": [2.15, 2.21, 2.21, 2.25, 2.26, 2.3, 2.41, 2.97, 3.04], "Al": [2.88, 2.89, 3.12]}, "guest_off_its_site_Å": 0.56, "largest_move_of_a_host_atom_Å": 1.26, "the_cell's_moment_μB": 0, "highest_filled_orbital": {"eV": -0.14, "percent_on_the_guest": 0}, "lowest_empty_orbital": {"eV": 6.49, "percent_on_the_guest": 8}}, "0": {"nearest_atoms_Å": {"O": [2.19, 2.2, 2.2, 2.27, 2.28, 2.28, 2.99, 3.0, 3.0], "Al": [2.83, 3.11, 3.11]}, "guest_off_its_site_Å": 0.52, "largest_move_of_a_host_atom_Å": 0.29, "the_cell's_moment_μB": 0, "highest_filled_orbital": {"eV": -0.07, "percent_on_the_guest": 0}, "lowest_empty_orbital": {"eV": 7.01, "percent_on_the_guest": 26}}, "-1": {"nearest_atoms_Å": {"O": [2.26, 2.28, 2.31, 2.32, 2.35, 2.38, 3.04, 3.05], "Al": [2.89, 2.89, 3.08, 3.09]}, "guest_off_its_site_Å": 0.64, "largest_move_of_a_host_atom_Å": 0.28, "the_cell's_moment_μB": 1, "moment_on_the_guest_μB": 0.7, "highest_filled_orbital": {"eV": 4.54, "percent_on_the_guest": 70}, "lowest_empty_orbital": {"eV": 6.77, "percent_on_the_guest": 1}}}}}, "structure": {"host": {"relaxed_in": "r²SCAN", "relaxed_by": "our DFT code", "cell": {"a": 5.369, "c": 13.111}, "sites": [["La", "6a", 0, 0, 0.25], ["Al", "6b", 0, 0, 0], ["O", "18e", 0.47, 0, 0.25]], "starting_structure": "a measured one from the Crystallography Open Database"}, "defect_in_r²SCAN": {"supercell_vectors_Å": [[-5.369, 3.1, 8.74], [-5.369, -3.1, -8.74], [0.0, -6.199, 8.74]], "the_16_nearest_atoms_from_the_guest_by_charge_Å": {"+2": [["O", -1.05, -0.65, -1.81], ["O", -0.76, -2.07, 0.35], ["O", 1.94, 0.14, 1.11], ["O", -0.78, 2.05, 0.45], ["O", 0.51, 1.45, -1.68], ["O", 1.57, -0.87, -1.5], ["O", -2.36, -0.01, 0.33], ["Al", -2.31, -1.59, -0.71], ["O", -1.09, 0.55, 2.63], ["Al", 0.4, -0.02, -2.88], ["O", 1.6, 0.81, 2.43], ["Al", -2.27, 1.49, 1.49], ["Al", 0.39, 3.06, -0.68], ["O", 0.52, -1.67, 2.71], ["O", 1.9, -2.59, 0.46], ["O", 1.88, 2.62, 0.42]], "+1": [["O", -1.34, -0.54, -1.68], ["O", 1.24, -0.93, -1.62], ["O", 0.3, 1.49, -1.66], ["O", -1.06, 1.94, 0.46], ["O", -1.04, -1.97, 0.43], ["O", 2.27, 0.05, 0.52], ["Al", 0.09, 0.0, -2.86], ["O", -2.83, -0.02, 0.49], ["O", 1.56, -2.52, 0.52], ["O", 1.54, 2.59, 0.49], ["O", 1.32, 0.88, 2.62], ["Al", -2.6, -1.53, -0.6], ["Al", 0.09, 3.08, -0.61], ["O", -1.42, 0.61, 2.75], ["Al", 2.71, -1.58, -0.6], ["O", 0.24, -1.61, 2.76]], "0": [["O", 0.24, 1.48, -1.66], ["O", -1.4, -0.53, -1.67], ["O", 1.16, -0.95, -1.66], ["O", -1.1, -1.97, 0.43], ["O", -1.15, 1.94, 0.44], ["O", 2.26, 0.02, 0.44], ["Al", 0.0, 0.0, -2.87], ["O", -2.92, -0.03, 0.5], ["O", 1.45, 2.54, 0.5], ["O", 1.49, -2.53, 0.5], ["Al", 0.01, 3.07, -0.61], ["Al", -2.66, -1.53, -0.61], ["Al", 2.66, -1.55, -0.61], ["O", -1.46, 0.63, 2.74], ["O", 0.19, -1.59, 2.74], ["O", 1.28, 0.95, 2.74]], "-1": [["O", -1.42, 0.08, 1.79], ["O", 1.22, 1.93, -0.11], ["O", 1.23, 0.22, 1.95], ["O", -0.01, 0.84, -2.18], ["O", -1.46, 1.81, -0.22], ["O", 2.32, -0.46, -0.34], ["Al", -0.12, 2.57, -1.35], ["Al", 2.6, 1.0, 0.86], ["O", -2.93, -0.45, -0.37], ["O", 0.02, -2.19, 2.08], ["Al", -0.12, -0.55, 3.03], ["Al", -2.8, 0.99, 0.86], ["O", -1.5, -2.78, -0.13], ["La", -0.13, 2.53, 1.95], ["O", 1.26, -2.96, -0.25], ["O", -1.5, -1.41, -2.52]]}}}, "notes": {"on all the methods": ["Charges from +2 to −2 were calculated, in a supercell of 80 atoms whose images lie 10.7 Å apart. There, at one mean-value k-point, away from Γ, VASP relaxed 59 defect structures with PBEsol, and then, with r²SCAN, the best at each charge that the defect held. A relaxation stops, often at its first step in the second functional, once it is predicted to gain under 4 meV more in the first or 8 meV in the second (16 after its first step), and that gain is counted. One that runs out of steps may have up to 50 meV left. The size correction (after Kumagai and Oba) uses a static permittivity of 26 to 29 by axis. Of the structures in PBEsol, 28 began from random distortions, at charges of +2, 0 and −1, and twelve of these came to no usable end. Where PBEsol left other forms near the best there, the lowest few were relaxed in r²SCAN too. Last, five in PBEsol began from the best structure of a nearby charge. That stage found no clearly lower state that is counted.", "With r²SCAN, VASP also ran the states that are stable or nearly so in a larger supercell, of 200 atoms whose images lie 14.2 Å apart, but not every run there finished and came to rest. So they all keep the first cell's energies.", "The search didn't go past a charge of +2, at which two O are bonded to each other. Such a state can often take a further hole, so a higher charge may be stable.", "An electron that might trap itself beside it wasn't sought.", "This Sc has no valence electron left to give once the defect's charge is 0, so at +2 the further holes are on the host's atoms.", "Only the nearest neighbours are listed, so longer bonds may be left out.", "Every value leaves out spin–orbit coupling, which in r²SCAN hardly changes the host's gap.", "The host was relaxed with its symmetry kept. On a coarser k-mesh that both codes took, VASP's gap with the supercell's PAW files differs from our DFT code's in HSE06 by +0.005 eV (+0.1%), and in DD-RSH-CAM by +0.012 eV (+0.2%).", "DD-RSH-CAM's share of exact exchange comes from the electronic permittivity in r²SCAN, and wasn't made self-consistent. Fitted to the screening in the random-phase approximation on r²SCAN's bands, its inverse range is 1.53 Å⁻¹.", "The search can still miss a lower structure. In 91 settled defects of a random sample, twelve further random starting structures at each charge that they held lowered the least energy at some Fermi level by over 0.1 eV in 11, in r²SCAN's first supercell. The median of those falls was 0.4 eV (17% of the gap), and the largest 1.9 eV. Counting unstable charges too, 27 of 424 states fell by over 0.1 eV. This record's values include no such further random structures.", "To scale any error here, 0.1 eV is 1.9% of this crystal's gap in HSE06. The tests and other runs of ours that the methods' notes cite mostly used earlier builds of the programs."], "on r²SCAN": ["Aligned by the mean electrostatic potential, HSE06's valence-band top lies 0.78 eV below r²SCAN's, and its conduction-band bottom 0.14 eV above r²SCAN's, whose gap is 4.39 eV with the supercell's settings. Unless it is said below, a deep level stays put while those edges move, so its depth changes by that edge's shift.", "At the level (+1/0) the hole is localised on a pair of O that were 2.67 Å apart. Its energy is taken from the orbital that it empties, in the distorted cell with that orbital filled, since r²SCAN would spread it out, and moves with the valence-band top from r²SCAN to HSE06.", "At a charge of 0, it has 9 O at 2.24 to 2.98 Å, where La had 12 O at 2.52 to 2.85 Å (of which 3 O are now 3.17 Å away), and lies 0.5 Å off the site. At a charge of −1, with one unpaired electron and 74% of the atoms' spin on one Sc, it has 7 O at 2.28 to 2.99 Å, where La had 12 O at 2.52 to 2.85 Å (of which 5 O are now 3.02 to 3.28 Å away), and lies 0.6 Å off the site. At a charge of +2, it has 7 O at 2.19 to 2.38 Å, where La had 12 O at 2.52 to 2.85 Å (of which 5 O are now 2.90 to 3.25 Å away), and lies 0.5 Å off the site, and one O atom has moved 1.2 Å towards the defect's site, and two O have formed a bond of 1.52 Å. At a charge of +1 the defect has the localised hole. It is shared by two O, which close from 2.67 to 2.46 Å and hold 48% and 23% of its orbital.", "The atoms then move, by 2.0 amu^½ Å in mass-weighted distance, and give 1.00 eV to phonons, so the emission peaks at 3.77 eV. Of that relaxation, 0.36 eV is the correction for the cell's size, mostly for the ions' polarisation beyond it. The motion and its forces are only those within the cell. By the forces that set off that motion, the phonons' mean energy is 61 meV, and so the Huang–Rhys factor is 16. That makes the band 0.58 eV wide at half its height in the cold, and 0.64 eV at 300 K. The two states' parabolas cross 3.6 eV up, which is the classical barrier to capture without light. Any error in HSE06's gap passes into these energies. Stiff modes rule the phonons' mean energy, so the Huang–Rhys factor is a lower bound. In our tests of an earlier version of this method in GaN, emission peaks were 0.15 to 0.9 eV too low, or 4 to 26% of its gap.", "At a charge of +2 at least one starting structure didn't settle, or moved atoms too far out for this cell, and is left out. Where Sc has a partly filled d or f shell, its levels are less sure, since r²SCAN misplaces such a shell. Much of the conduction-band bottom lies on La, whose 4f levels r²SCAN misplaces, so the defect's levels are less sure than usual.", "By this method a hole also traps itself in the perfect crystal, by 0.36 eV, so no more than the rest of its depth binds it to the defect.", "These numbers aren't settled, and are only for information. With the Fermi level at the valence-band top, the formation energy came out at 12.56 eV at a charge of −2.", "O₂ is taken as no richer than at 1000 K and 1 bar, and all else is at 0 K.", "By this method, the last hole at a charge of +2 is bound hardly more deeply, if at all, than one that traps itself in the perfect crystal, which gains 0.36 eV with its self-interaction avoided. So it may belong or pass to the host, and that charge may not be stable. The charge +1 is stable by only 0.08 eV, which is within this method's error, so it may not be stable at all. HSE06 often makes so wide a gap too narrow, by a few tenths of an eV or, in the widest, by over 2 eV, so levels may lie further from one edge or both than is given, and one just inside the true gap may be missed. The edges' error also passes into the formation energies of charged states, and of those with a shallow or localised carrier.", "At a charge of +2, some of the holes are in a bond between the host's own O atoms. In r²SCAN the lowest such bond that we found in the perfect crystal, calculated likewise, has its own level (+2/0) 0.00 eV above the valence-band top. To move two of the defect's holes into one far away would cost 0.97 eV at +2 (by that bond's energy in the first supercell).", "The chemical potentials rest on energies at 0 K in r²SCAN, by our DFT code, of the elements, the host and any competing phases, each relaxed within its symmetry and searched for lower magnetic states in small cells. Those phases were picked from lists of known and predicted crystals by earlier calculations and learned potentials' estimates, so one may have been missed. Unmeasured cells that seem to be only the host with a little of the guest weren't counted.", "The formation energy depends only on the difference between the two chemical potentials, and other pairs may give the same.", "The potentials depend on a compound of which our lists have no measured structure. If it isn't really so stable, the defect would usually cost less."], "on HSE06": ["Our DFT code then relaxed the perfect cell and five of the defect's structures in HSE06, on the same lattice. The perfect cell's atoms moved by up to 0.03 Å, which gained 0.03 eV, and the defect's structures were given the same moves beforehand. The valence-band top and the gap of 5.48 eV are HSE06's by our DFT code for the crystal's own cell, whose atoms were relaxed likewise, but on a k-mesh and with its symmetry kept. That widened the gap by 0.16 eV.", "At each structure's end our DFT code searched for a lower electronic state, with the net spin free. The atoms were held in that search, so it can miss a state that is lower only once they have moved. At a charge of −2 it found a state 0.28 eV lower, with a net moment of 0.0 μB, which isn't counted, since a carrier is in a band or a wide orbital there, which gains too much by exchange with itself in so small a cell.", "As the Fermi level rises through the gap, the defect's charge goes from +2 to 0, then −1. (+2/0) lies 0.56 eV above the valence-band top and 4.92 eV below the conduction-band bottom. It takes more than one electron at once (negative U), and there the charge +1 lies 0.34 eV higher. (0/−1) lies 4.96 eV above the valence-band top and 0.52 eV below the conduction-band bottom.", "Counting from the valence-band top, the study from r²SCAN's energies, in HSE06's gap of 5.32 eV on r²SCAN's structure, has (+2/+1) at 0.38 eV; (+1/0) at 0.55 eV; (0/−1) at 4.86 eV. That study's energy at a charge of +1 isn't plain r²SCAN's, whose self-interaction tends to spread a carrier. The trapped hole's energy is taken from its orbital, as calculated in the same structure without that carrier.", "At a charge of 0, it has 9 O at 2.21 to 3.00 Å, where La had 12 O at 2.49 to 2.87 Å (of which 3 O are now 3.22 Å away), and lies 0.5 Å off the site. At a charge of −1, with one unpaired electron and 68% of the atoms' spin on one Sc, it has 7 O at 2.29 to 3.04 Å, where La had 12 O at 2.49 to 2.87 Å (of which 5 O are now 3.04 to 3.31 Å away), and lies 0.6 Å off the site.", "The defect's own relaxation in HSE06 gained 0.07 eV at +2, 0.03 eV at +1, 0.02 eV at 0, 0.02 eV at −1 and 0.04 eV at −2. With self-interaction taken out, the study in r²SCAN traps a hole 0.55 eV from the valence-band top, at a charge of +1. Methods can differ by half an eV or more on such a carrier, even on one structure.", "The following capture's numbers are only for information, and aren't settled, since one of its two states isn't counted as stable. Of that relaxation, 0.38 eV is the correction for the cell's size, mostly for the ions' polarisation beyond it. The motion and its forces are only those within the cell. By the forces that set off that motion, the phonons' mean energy is 66 meV, and so the Huang–Rhys factor is 65. That makes the band 1.26 eV wide at half its height in the cold, and 1.36 eV at 300 K. The two states' parabolas cross 0.00 eV up, which is the classical barrier to capture without light. Any error in HSE06's gap passes into these energies. That isn't among the levels above, since the state at a charge of +1 misses being stable by 0.34 eV where it comes nearest. In that state, with one unpaired electron and 77% of the atoms' spin on two O, it has 8 O at 2.19 to 3.04 Å, where La had 12 O at 2.49 to 2.87 Å (of which 4 O are now 3.07 to 3.25 Å away), and lies 0.5 Å off the site.", "At a charge of +2 at least one starting structure didn't settle, or moved atoms too far out for this cell, and is left out. Where Sc has a partly filled d or f shell, its levels are less sure, since its starting structures and spins come from semilocal functionals, and a hybrid too can misplace such a shell. Much of the conduction-band bottom lies on La, whose 4f levels r²SCAN misplaces, so the defect's levels are less sure than usual.", "In the study in r²SCAN, the last hole at a charge of +2 is bound hardly more deeply, if at all, than one that traps itself in the perfect crystal, which gains 0.36 eV with its self-interaction avoided. So it may belong or pass to the host, and that charge may not be stable. HSE06 often makes so wide a gap too narrow, by a few tenths of an eV or, in the widest, by over 2 eV, so levels may lie further from one edge or both than is given, and one just inside the true gap may be missed.", "At a charge of +2, some of the holes are in a bond between the host's own O atoms. In HSE06 the lowest such bond that we found in the perfect crystal, calculated likewise, has its own level (+2/0) 0.11 eV above the valence-band top. To move two of the defect's holes into one far away would cost 0.94 eV at +2 (by that bond's energy in the first supercell)."], "on DD-RSH-CAM": ["Our DFT code then relaxed the perfect cell and five of the defect's structures in DD-RSH-CAM, on the same lattice. The perfect cell's atoms moved by up to 0.02 Å, which gained 0.02 eV, and the defect's structures were given the same moves beforehand. The valence-band top and the gap of 6.42 eV are DD-RSH-CAM's by our DFT code for the crystal's own cell, whose atoms were relaxed likewise, but on a k-mesh and with its symmetry kept. That widened the gap by 0.10 eV. DD-RSH-CAM's share of exact exchange falls from 100% at short range to 23% at long range, which is the inverse of the crystal's electronic permittivity, and is half way between at 0.3 Å.", "At each structure's end our DFT code searched for a lower electronic state, with the net spin free. The atoms were held in that search, so it can miss a state that is lower only once they have moved. At a charge of −2 it found a state 0.36 eV lower, with a net moment of 0.0 μB, which isn't counted, since a carrier is in a band or a wide orbital there, which gains too much by exchange with itself in so small a cell.", "As the Fermi level rises through the gap, the defect's charge goes from +2 to 0, then −1. (+2/0) lies 1.33 eV above the valence-band top and 5.09 eV below the conduction-band bottom. It takes more than one electron at once (negative U), and there the charge +1 lies 0.32 eV higher. (0/−1) lies 5.71 eV above the valence-band top and 0.71 eV below the conduction-band bottom.", "Counting from the valence-band top, the study from r²SCAN's energies, in HSE06's gap of 5.3 eV, has (+2/+1) at 0.38 eV; (+1/0) at 0.55 eV; (0/−1) at 4.86 eV. That study's energy at a charge of +1 isn't plain r²SCAN's, whose self-interaction tends to spread a carrier. The trapped hole's energy is taken from its orbital, as calculated in the same structure without that carrier.", "At a charge of 0, it has 9 O at 2.19 to 3.00 Å, where La had 12 O at 2.51 to 2.86 Å (of which 3 O are now 3.24 Å away), and lies 0.5 Å off the site. At a charge of −1, with one unpaired electron and 70% of the atoms' spin on one Sc, it has 7 O at 2.26 to 3.04 Å, where La had 12 O at 2.51 to 2.86 Å (of which 5 O are now 3.05 to 3.31 Å away), and lies 0.6 Å off the site. At a charge of +2, it has 7 O at 2.15 to 2.41 Å, where La had 12 O at 2.51 to 2.86 Å (of which 5 O are now 2.97 to 3.28 Å away), and lies 0.6 Å off the site, and one O atom has moved 1.3 Å towards the defect's site, and two O have formed a bond of 1.46 Å.", "The defect's own relaxation in DD-RSH-CAM gained 0.09 eV at +2, 0.08 eV at +1, 0.03 eV at 0, 0.02 eV at −1 and 0.05 eV at −2. With self-interaction taken out, the study in r²SCAN traps a hole 0.55 eV from the valence-band top, at a charge of +1. Methods can differ by half an eV or more on such a carrier, even on one structure.", "The following capture's numbers are only for information, and aren't settled, since one of its two states isn't counted as stable. Of that relaxation, 0.40 eV is the correction for the cell's size, mostly for the ions' polarisation beyond it. The motion and its forces are only those within the cell. By the forces that set off that motion, the phonons' mean energy is 55 meV, and so the Huang–Rhys factor is 83. That makes the band 1.17 eV wide at half its height in the cold, and 1.32 eV at 300 K. The two states' parabolas cross 0.00 eV up, which is the classical barrier to capture without light. Any error in DD-RSH-CAM's gap passes into these energies. That isn't among the levels above, since the state at a charge of +1 misses being stable by 0.32 eV where it comes nearest. In that state, with one unpaired electron and 68% of the atoms' spin on one O, it has 8 O at 2.18 to 3.02 Å, where La had 12 O at 2.51 to 2.86 Å (of which 4 O are now 3.07 to 3.27 Å away), and lies 0.5 Å off the site.", "At a charge of +2 at least one starting structure didn't settle, or moved atoms too far out for this cell, and is left out. Where Sc has a partly filled d or f shell, its levels are less sure, since its starting structures and spins come from semilocal functionals, and a hybrid too can misplace such a shell. Much of the conduction-band bottom lies on La, whose 4f levels r²SCAN misplaces, so the defect's levels are less sure than usual.", "In the study in r²SCAN, the last hole at a charge of +2 is bound hardly more deeply, if at all, than one that traps itself in the perfect crystal, which gains 0.36 eV with its self-interaction avoided. So it may belong or pass to the host, and that charge may not be stable. In our tests on oxides of Zn, Cd or main-group metals, DD-RSH-CAM's gap was usually wider than the measured one, in nine of them by 0.7 eV on average. So this gap may be too wide, and levels may lie nearer one edge or both than is given.", "At a charge of +2, some of the holes are in a bond between the host's own O atoms. In DD-RSH-CAM the lowest such bond that we found in the perfect crystal, calculated likewise, has its own level (+2/0) 0.89 eV above the valence-band top. To move two of the defect's holes into one far away would cost 0.91 eV at +2 (by that bond's energy in the first supercell)."]}, "run_times": ["HSE06 single point, with a search for lower states, in our DFT code, 2 runs (80 atoms): 240 to 358 s each on 8 vCPUs (AMD EPYC).", "HSE06 relaxation, with a search for lower states, in our DFT code, 6 runs (80 atoms): 300 to 2,331 s each on 8 vCPUs (AMD EPYC, Intel Xeon).", "HSE06 band edges of the host in our DFT code (10 atoms): 9 s on 16 vCPUs (AMD EPYC).", "HSE06 relaxation of the host's own cell in our DFT code (10 atoms): 35 s on 8 vCPUs (Intel Xeon).", "HSE06 band edges of the host in our DFT code (10 atoms): 36 s on 8 vCPUs (Intel Xeon).", "DD-RSH-CAM single point, with a search for lower states, in our DFT code, 2 runs (80 atoms): 349 to 570 s each on 8 vCPUs (AMD EPYC).", "DD-RSH-CAM relaxation, with a search for lower states, in our DFT code, 6 runs (80 atoms): 354 to 2,786 s each on 8 vCPUs (AMD EPYC, Intel Xeon).", "DD-RSH-CAM band edges of the host in our DFT code (10 atoms): 19 s on 16 vCPUs (AMD EPYC).", "DD-RSH-CAM relaxation of the host's own cell in our DFT code (10 atoms): 54 s on 8 vCPUs (Intel Xeon).", "DD-RSH-CAM band edges of the host in our DFT code (10 atoms): 38 s on 8 vCPUs (AMD EPYC).", "HSE06 single point of a reference in our DFT code, 2 runs (2 to 4 atoms): 34 to 67 s each on 8 vCPUs (AMD EPYC).", "r²SCAN single point, with a search for lower states, in our DFT code, 5 runs (80 atoms): 42 to 64 s each on 8 vCPUs (AMD EPYC).", "r²SCAN single point of a reference in our DFT code, 2 runs (2 to 4 atoms): 5 to 11 s each on 8 vCPUs (AMD EPYC).", "G₀W₀ of the host in our DFT code (10 atoms): 23 s on 16 vCPUs (Intel Xeon).", "G₀W₀ of a doped supercell in our DFT code (80 atoms): 147 s on 16 vCPUs (AMD EPYC)."]}